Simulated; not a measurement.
{"formula": "Sc4RuPt3", "space_group": "I4/mmm", "property": "optical response and colour of a metal", "method": {"name": "r²SCAN", "program": "dft", "known_error": "In our tests on 21 metals, its reflectance near 633 nm missed the measured one by 4 percentage points in the median, but by 19 to 28 in copper, TiN and AuAl₂, and in an earlier test by 38 in VN."}, "notes": ["The spectrum is that of independent particles, without local fields or spin–orbit coupling. The free electrons' damping isn't calculated, but taken as 0.1 eV. The transitions between bands are smeared by 0.1 eV, and their lifetimes, which would smooth peaks and dips, are left out.", "A reflectance is a flat surface's at normal incidence, and the colour is that of its mirror reflection in daylight. They and ε are means over polarisations. The film is free-standing and has that mean ε, and the sunlight is AM1.5G. The sphere is far smaller than the wavelength, and a value for a range is a mean over photon energy. The dip is the lowest clear local minimum from 390 to 750 nm, and its place is only rough.", "The lowest plasmon is taken as the first energy at which ε₁ rises through zero with an ε₂ under 2, or under 5 if that zero is sharp. The strongest peak of energy loss can lie far higher. Over 8 eV ε₁ often grazes zero, so the plasmon can be many eV wide, and another zero could have counted. Its energy hasn't been tested against measurement."], "structure": {"cell": {"a": 4.536, "c": 13.444}, "sites": [["Sc", "8g", 0, 0.5, 0.1234], ["Ru", "2a", 0, 0, 0], ["Pt", "2b", 0, 0, 0.5], ["Pt", "4e", 0, 0, 0.2421]], "relaxed_in": "r²SCAN", "starting_structure": "a guess, made by putting other elements into another crystal's structure, and relaxing or resizing it with learned potentials"}, "values": {"unscreened_plasma_energy_of_free_electrons_eV": 5.2, "least_unscreened_plasma_energy_over_polarisations_eV": 4.62, "polarisation_of_plasmon_and_onset": "along c", "lowest_plasmon_eV": 12.05, "interband_onset_eV": null, "reflectance_percent": {"450 nm": 35, "550 nm": 45, "633 nm": 56, "650 nm": 58}, "permittivity_at_633_nm": {"ε1": -4.8, "ε2": 10}, "dip_in_reflectance": {"wavelength_nm": 400, "reflectance_percent": 33}, "interband_ε2": {"0.5 eV": 77, "0.75 eV": 52, "1 eV": 34, "1.25 eV": 18, "1.5 eV": 15, "2 eV": 9.8, "3 eV": 7.9, "5 eV": 14}, "plasmonic_quality_−ε1/ε2_at_633_nm": 0.47, "colour_CIELAB": {"L*": 74, "a*": 4, "b*": 13, "C*": 13}, "sunlight_absorbed_by_an_opaque_piece_percent": 38, "daylight_through_a_10_nm_film_percent": 41, "width_of_hyperbolic_range_eV": 0.0, "absorption_of_a_small_sphere_in_water_um2_per_um3": {"400 to 700 nm": 24, "700 to 1350 nm": 5.4}, "mean_interband_ε2_from_800_to_2500_nm": 35}, "ground_state": {"method": "r²SCAN", "program": "dft", "energy_above_hull_meV_per_atom": 15, "magnetic_order": "none"}, "notes_on_the_results": {"notes": ["The free electrons' plasma energy is 5.20 eV (4.6 across c and 6.2 along c). The plasmon is given for light polarised along c, where the crystal conducts best. That polarisation's ε₁ first rises through zero at 2.53 eV, but with an ε₂ of 6.0 that is too damped to count as a plasmon. The lowest zero that is sharp, or has little loss, is the plasmon at 12.05 eV.", "Up to 8 eV, the mean ε₂ of the transitions between bands has a local peak of 14 at 5.0 eV. For light polarised along c, the ε₂ of the transitions between bands is already over 1 at 0.3 eV, the lowest energy that is looked at, so no onset is given. A clear window, in which it stays under 1 just above the plasmon, is looked for only where the plasmon lies under 5 eV.", "At 633 nm, depending on the polarisation, it reflects 54% across c and 60% along c, a contrast of 7 points by the unrounded values.", "Between 0.5 and 5 eV, a small sphere of it in water absorbs with its most prominent peak at 2.56 eV, where its cross-section for each volume is 27 μm² per μm³ and ε is 0.19 + 5.9i. By 5 eV that cross-section has risen further, to 35. The sphere's plasmon needs ε₁ near −3.5 and a small ε₂."]}, "run_times": {"this_property": ["r²SCAN single point with independent-particle optics (8 atoms, 512 k-points, 142 bands, k·p interpolation between the k-points): 2.6 min on 4 vCPUs (Intel Xeon)."]}}